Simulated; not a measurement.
{"formula": "Ni6GaAl5", "space_group": "Cmmm", "property": "plasma frequency and Fermi velocity", "method": {"name": "r²SCAN", "program": "The DFT code and BoltzTraP2 26.3.1", "known_error": "In our tests on 28 metals, its plasma frequencies missed the measured ones by 13% in the median and were mostly too high, most of all in the magnets Fe and FeSn, at 1.7 and 2.6 times the measured."}, "notes": ["BoltzTraP2 interpolated the bands from 1672 irreducible k-points. The sums over the Fermi surface are at 300 K, without spin–orbit coupling. The plasma frequency is Drude's, unscreened. All electrons are taken to have one mean free path λ, which isn't calculated. Correlations that make electrons heavier are left out."], "structure": {"cell": {"a": 4.053, "b": 12.16, "c": 5.727}, "sites": [["Ni", "4k", 0, 0, 0.2508], ["Ni", "8n", 0, 0.3332, 0.2503], ["Ga", "2b", 0.5, 0, 0], ["Al", "2c", 0.5, 0, 0.5], ["Al", "4i", 0, 0.1674, 0], ["Al", "4j", 0, 0.167, 0.5]], "relaxed_in": "r²SCAN", "starting_structure": "a calculated one from the Alexandria database"}, "values": {"plasma_frequency_eV": 6.7, "rms_fermi_velocity_1e5_m_per_s": 7.16, "resistivity_times_mean_free_path_1e-16_ohm_m2": 8.09, "lowest_plasma_frequency_eV": 6.62, "highest_plasma_frequency_eV": 6.83, "resistivity_times_mean_free_path_along_best_axis_1e-16_ohm_m2": 7.93, "resistivity_times_mean_free_path_along_worst_axis_1e-16_ohm_m2": 8.2}, "ground_state": {"method": "r²SCAN", "program": "dft", "energy_above_hull_meV_per_atom": 5, "magnetic_order": "none"}, "notes_on_the_results": {"notes": ["The plasma frequency is 6.83 eV along a, 6.66 along b and 6.62 along c, with a root mean square of 6.70. On their own k-mesh, these sums have 0.39 states per eV and atom at the Fermi level.", "The resistivity times λ is 7.93 × 10⁻¹⁶ Ω m² along a, 8.16 along b and 8.20 along c, with a harmonic mean of 8.09."]}, "run_times": {"this_property": ["r²SCAN single point with band energies, 8 runs (12 atoms, 320 k-points): from 9 s (bands at 102 k-points) to 20 s (bands at 836 k-points) on 16 vCPUs (AMD EPYC), summing to 2.2 min.", "BoltzTraP2, band interpolation and Boltzmann transport, 4 runs (12 atoms): from 10 s (7 bands, 102 irreducible k-points) to 28 s (7 bands, 1,672 irreducible k-points) on 4 vCPUs (AMD EPYC), summing to 65 s.", "Together these used 39 vCPU-minutes."]}}